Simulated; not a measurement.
{"formula": "SrPt4Sn", "space_group": "F-43m", "property": "Mössbauer parameters", "of": {"nucleus": "119Sn"}, "method": {"name": "r²SCAN", "program": "dft", "known_error": "In our tests its isomer shifts missed 27 measured ones by 0.12 mm/s on average, and its splittings were typically a quarter off, and too large for tin(II)."}, "notes": ["The parameters are for atoms at rest. Velocities are for the γ ray of 23.87 keV.", "The isomer shift is against CaSnO₃ or SnO₂, from the density at the nucleus by a straight line that is fitted to the measured shifts of 27 sites. How well it ranks similar crystals hasn't been tested.", "The values leave out spin–orbit coupling."], "structure": {"cell": {"a": 7.7}, "sites": [["Sr", "4a", 0, 0, 0], ["Pt", "16e", 0.6245, 0.6245, 0.6245], ["Sn", "4c", 0.25, 0.25, 0.25]], "relaxed_in": "r²SCAN", "starting_structure": "a calculated one from the Alexandria database"}, "values": {"sites": {"Sn": {"isomer_shift_mm_per_s": 2.77, "quadrupole_splitting_mm_per_s": 0}}}, "ground_state": {"method": "r²SCAN", "program": "dft", "energy_above_hull_meV_per_atom": 132, "magnetic_order": "none"}, "notes_on_the_results": {"notes": ["By Löwdin's projections, Sn's valence shell holds 1.56 s and 2.24 p electrons. These counts move charge from anions to cations, so they compare only between sites with like neighbours, and to about 0.03 electron. In a few test crystals an s electron was worth about +3.6 mm/s of shift, and a p electron −0.4."]}, "run_times": {"this_property": ["r²SCAN single point with electric field gradients, 2 runs (6 atoms): 13 s (12×12×12 k-mesh) and 25 s (15×15×15 k-mesh) on 4 vCPUs (AMD EPYC).", "r²SCAN single point (6 atoms, 9×9×9 k-mesh): 13 s on 4 vCPUs (AMD EPYC).", "Together these used 3.4 vCPU-minutes."]}}